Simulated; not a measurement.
{"material": "amorphous Ge₃₁S₅₀Se₁₉", "nominal_atomic_percent": {"Ge": 31.0, "S": 50.0, "Se": 19.0}, "how_its_cells_were_made": "A learned potential (a NEP) cooled 6 melts of about 100 atoms (starting temperature 1200 K) at 0.7 K/ps, under 0.3 GPa, and another, PET-MAD, annealed them. VASP, in r²SCAN+rVV10 without spin, then relaxed each glass's atoms and volume at 0 K. The melts were cooled under a load, which was chosen to bring six trial glasses near their measured densities. So fast a quench leaves more disorder than a real glass has, and the composition may really crystallise or unmix.", "cells": 5, "density": {"method": "The volume that VASP's r²SCAN+rVV10 gave after the learned potential's quench.", "known_error": "It was about 4% under the measured density in 32 chalcogenide glasses and films.", "g_per_cm3": 3.03}, "thermal_conductivity": {"method": "Calculated by the harmonic theory of Allen and Feldman, in r²SCAN+rVV10 without spin, by our plane-wave PAW DFT code. That relaxed each cell's atoms again at its volume, to 0.003 eV/Å, and found its force constants by perturbation theory, at 300 eV and Γ. They were interpolated to 4×4×4 wavevectors, with the long-ranged forces of the Born charges. A mode's diffusivity sums its couplings to the others by the heat flux, and we gave that sum's delta function a Gaussian's standard deviation of 0.57 to 0.59 meV, which is four spacings of the lower half of the modes. The modes have Bose–Einstein statistics, and the structure is frozen at every temperature. Anharmonicity, the long free paths of sound waves, any electrons' heat and a film's interfaces are left out.", "known_error": "It usually reads low, and it failed its check on changes. For about 35 chalcogenide glasses and films at room temperature, it gave a median of about 0.75 of the measured value, and 0.6 to 1.15 for eight in ten. Most bulk selenides read about 0.7, as did Ge₂Sb₂Te₅, the best-measured film, while one laboratory's films and two Te-rich glasses mostly read high. It followed the changes among bulk Ge–Ga–Se glasses, but among like tellurides it did worse than assuming none. Other temperatures are unchecked, and many such glasses soften or crystallise below 600 K.", "numerical_tests": "In tests on about ten chalcogenide cells, another k-point moved the value at 300 K by up to 4%, and the recommended 500 eV by about 1% at most. Leaving out the Born charges' forces lowered it by 2 to 6%. VASP's force constants, with our own sum, gave 7% more in one cell. Twice the atoms moved GeSe₂'s by −1 ± 3%.", "at_300_k_w_per_m_k": 0.183, "its_standard_error_over_the_cells": 0.01, "by_cell_at_300_k_w_per_m_k": {"1": 0.19, "2": 0.203, "3": 0.15, "4": 0.176, "5": 0.199}, "thermal_diffusivity_at_300_k_mm2_per_s": 0.145, "by_temperature_w_per_m_k": {"100 K": 0.15, "150 K": 0.166, "200 K": 0.175, "250 K": 0.18, "300 K": 0.183, "400 K": 0.187, "500 K": 0.188, "600 K": 0.189}}, "minimum_thermal_conductivity": {"method": "Cahill and Pohl's formula, for comparison, with the speeds of sound from Voigt's averages of VASP's r²SCAN+rVV10 elastic constants. For those a learned potential proposed how the ions follow a strain.", "known_error": "It reads high. For about 35 chalcogenides, the value at 300 K was a median 1.3 times the measured one, and 1.1 to 2.1 for eight in ten. Such cells' Young's moduli average about 14% under the measured ones, so the speeds are probably a little low.", "longitudinal_and_transverse_speeds_km_per_s": [2.45, 1.38], "at_300_k_w_per_m_k": 0.3, "at_high_temperature_w_per_m_k": 0.3}, "thermodynamics": {"method": "Our harmonic sums over the same r²SCAN+rVV10 modes of our DFT code, at constant volume.", "known_error": "They weren't checked against measurements. They leave out anharmonicity, expansion, the glass transition and the configurational entropy.", "heat_capacity_j_per_g_k": {"100 K": 0.251, "150 K": 0.325, "200 K": 0.371, "250 K": 0.399, "300 K": 0.417, "400 K": 0.437, "500 K": 0.447, "600 K": 0.452}, "vibrational_entropy_at_300_k_j_per_k_and_mole_of_atoms": 32.8, "zero_point_energy_mev_per_atom": 39.5}, "vibrations": {"method": "Our sums over the same harmonic r²SCAN+rVV10 modes and Allen–Feldman diffusivities of our DFT code, with the cells pooled. A participation ratio is 1 where all atoms share a mode's energy equally.", "known_error": "They weren't checked against measurements. In four cells of various glasses, VASP's wavenumbers agreed within about 5 cm⁻¹ (root mean square). So small a cell describes the lowest band poorly, and overstates a localised mode's participation ratio.", "columns": ["per cent of the modes", "their mean diffusivity in mm²/s", "per cent of the conductivity at 300 K", "their mean participation ratio at Γ", "per cent of the infrared intensity at Γ, by the Born charges of every cell"], "by_wavenumber_per_cm": {"0 to 50": [9.8, 0.407, 30.5, 0.41, 0.1], "50 to 100": [17.4, 0.244, 32.3, 0.43, 1.1], "100 to 150": [16.6, 0.152, 18.9, 0.39, 3.6], "150 to 200": [10.9, 0.084, 6.7, 0.27, 4.8], "200 to 250": [5.4, 0.019, 0.7, 0.1, 4.8], "250 to 300": [6.8, 0.02, 0.9, 0.09, 9.9], "300 to 350": [8.5, 0.044, 2.3, 0.11, 29.3], "350 to 400": [14.3, 0.067, 5.7, 0.18, 34.5], "400 to 450": [9.1, 0.037, 1.9, 0.13, 11.6], "450 to 500": [0.9, 0.001, 0.0, 0.03, 0.4], "500 to 550": [0.1, 0.0, 0.0, 0.02, 0.0]}}, "dielectric_response": {"method": "Perturbation theory in r²SCAN+rVV10 by our DFT code, on one shifted k-point, with the ions' part from the harmonic modes at Γ. One soft mode can dominate that part in a cell, so these are medians over every cell.", "known_error": "These weren't checked against measurements, and defect levels in a quenched cell's gap can inflate them. In 99 chalcogenide cells the electronic constant was a median 6% above that of a method in VASP, and the static one 9%.", "electronic_dielectric_constant": 4.64, "static_dielectric_constant": 6.32, "mean_born_charges_e": {"Ge": 2.49, "S": -1.19, "Se": -0.86}}, "notes_on_the_results": {"remarks": ["One melt gave no relaxation. The relaxation stalled."]}, "run_times": ["r²SCAN+rVV10 relaxation, perturbation theory with a field and Allen–Feldman sums in our DFT code, 5 runs (100 atoms): 699 to 868 s each on 16 vCPUs (AMD EPYC)."]}